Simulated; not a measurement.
{"property": "migration barrier of a dopant or an impurity", "host": "InP", "host_structure": "zinc-blende", "guest": "Ru", "defect": "interstitial Ru", "charge": 1, "unpaired_electrons": 3, "choice_of_charge": "A rough first look in r²SCAN tried the charges +4, +3, +2, +1 and 0. This one was taken as the lowest of those over part of the gap. It needn't be the stable one at a given Fermi level.", "definition": "The highest point of the lowest path that was found on which the guest can travel without end in at least one direction, counted from the defect's lowest form (a form is a relaxed local minimum), at a fixed charge and spin. As for diffusion in equilibrium, the path needn't pass through that form, though a guest that starts there has to get out of it first. The guest may take a host atom's site while that atom stays beside it (within 3.3 Å for the lowest form, unless the path has a lower one, and about 4.7 Å on the way, or 0.3 Å more in the larger cell). It leaves out the energy to form the defect, and any trapping at others.", "method": "Plane-wave PAW DFT in our DFT code, on the host's r²SCAN lattice, with the supercell fixed and all atoms free. Forms were relaxed from many starts and joined by climbing-image elastic bands, in r²SCAN at 420 eV, in 64 sites with 2×2×2 k-points. The search then went on from its low forms and hops in 216 sites with one mean-value k-point. In all it took 158 relaxations and 92 bands in r²SCAN. r²SCAN's barrier is from single points on the deciding structures, at 520 eV with 2×2×2 k-points. HSE06's adds to each of those the change from r²SCAN to HSE06 in the 64-site cell, where both relaxed the forms and the bands. HSE06 had no search of its own. The number of unpaired electrons was held, and a path on which it changes could be lower. A charged cell has a uniform background, and no correction, which would nearly cancel in a barrier. There is no zero-point, thermal, spin–orbit or added dispersion term.", "known_errors": "Against measured barriers of interstitials, r²SCAN missed 13 in covalent semiconductors, mostly silicon, by 0.11 eV on average (at worst 0.75 too low); 5 of H, Li and He in TiO₂, SnO₂ and In₂O₃ by 0.42 eV on average (at worst 1.15 too low); and 10 loosely measured ones, most in nitrides, by 0.43 eV on average (at worst 1.15 too low). HSE06 did about as well. None was of a halogen or in HfO₂, ZrO₂ or Al₂O₃, and a measured barrier can include trapping or be along a harder direction. The search can miss a lower form or path. A second one, with other random starts and twice the effort, moved 3 of 97 barriers by over 0.1 eV. VASP, on the same structures, came within 0.02 eV of 18 r²SCAN barriers of closed-shell defects in hosts with a gap, on average, and 0.11 at worst.", "doubts": ["Some of these results are doubtful; see the notes after them."], "migration_barrier_eV": {"r2SCAN": 0.57, "HSE06": 0.58}, "r2SCAN_barrier_is_for_travel": "in all three dimensions", "directions": {"about": "These are r²SCAN's as relaxed, and those by extent count from form A. Directions and planes are in the conventional cell, and stand for their equivalents, which together may span more dimensions than one path does. All but the lowest had a lighter search, and so are upper bounds.", "r2SCAN_barriers_by_extent_of_travel_eV": {"in all three dimensions": 0.57}}, "path": {"about": "Structures and energies here are r²SCAN's as relaxed, before the final single points, and energies count from form A. A letter stands for all of a form's copies by symmetry, and a hop may be taken either way. Up to five of the lowest forms are listed, with those on the path. Other atoms than those named may lie well off their sites.", "forms": {"A": {"r2SCAN_energy_eV": 0.0, "is": "Ru between the sites. Nearest to the guest are 3 P at 2.29 to 2.60 Å and 2 In at 2.69 to 2.83 Å."}, "B": {"r2SCAN_energy_eV": 0.0, "is": "Ru between the sites. Nearest to the guest are 3 P at 2.42 Å and 3 In at 2.74 Å."}, "C": {"r2SCAN_energy_eV": 0.41, "is": "Ru between the sites. Nearest to the guest are 1 P at 2.39 Å, 2 In at 2.68 Å, 2 In at 2.90 Å and 4 P at 2.95 to 2.97 Å."}, "D": {"r2SCAN_energy_eV": 1.03, "is": "Ru on a site of In, with a displaced In atom 2.6 Å from it. Nearest to the guest are 4 P at 2.37 to 2.45 Å and 1 In at 2.65 Å."}}, "hops": [{"hop": 1, "between": ["A", "B"], "largest_moves": "Ru by 0.5 Å", "r2SCAN_energies_along_it_eV": [0.0, 0.0, 0.01, 0.03, 0.01]}, {"hop": 2, "between": ["C", "B"], "largest_moves": "Ru by 1.9 Å", "r2SCAN_energies_along_it_eV": [0.41, 0.41, 0.4, 0.57, 0.11, 0.0], "is_the_highest": true, "its_moments_or_occupations_change_on_the_way": true}, {"hop": 3, "between": ["A", "A"], "largest_moves": "Ru by 0.5 Å", "r2SCAN_energies_along_it_eV": [0.0, 0.01, 0.01, 0.01, 0.0]}], "a_sequence_of_hops_that_repeats": [1, 2, 2, 1, 3], "at_the_highest_saddle": "Nearest to the guest are 3 P at 2.35 to 2.65 Å and 3 In at 2.65 to 2.83 Å."}, "other_spins_with_energies_over_this_lowest_form": [{"unpaired_electrons": 1, "lowest_form_eV": {"r2SCAN": 0.11, "HSE06": 0.24}, "top_of_its_path_eV": {"r2SCAN": 0.64, "HSE06": 0.72}}], "r2SCAN_as_relaxed_by_sites_in_the_supercell_eV": {"64": 0.57, "216": 0.57, "64, for the larger cell's form and saddle": 0.57}, "structures": {"about": "The cells are the host's r²SCAN ones. The atoms are those within 4.5 Å of the guest, in Å from it, as r²SCAN relaxed them. The saddle needn't lie beside the lowest form.", "space_group": "F-43m (216)", "conventional_cell_ang": [[5.907, 0.0, 0.0], [0.0, 5.907, 0.0], [0.0, 0.0, 5.907]], "supercell_ang": [[0.0, -17.722, 0.0], [-17.722, 0.0, 0.0], [0.0, 0.0, -17.722]], "lowest_form": ["Ru 0.00 0.00 0.00", "P -1.25 1.66 -0.99", "P 1.80 -1.39 -0.94", "P -1.10 -1.33 1.95", "In 0.27 0.01 -2.67", "In -2.79 0.05 0.48", "In 0.29 -2.98 0.48", "P 1.79 1.54 2.01", "In 0.33 3.06 0.54", "In 3.31 0.09 0.54", "In 0.32 0.09 3.54", "P -1.23 -1.46 -4.03"], "highest_saddle": ["Ru 0.00 0.00 0.00", "P 0.40 -0.38 -2.28", "P -2.42 -0.30 0.58", "P 0.43 2.53 0.65", "In -1.19 -2.17 -0.94", "In 2.19 1.27 -0.89", "In -1.08 1.18 2.33", "In 1.86 -1.74 2.07", "P 0.43 -3.34 0.64", "P 3.45 -0.34 0.63", "P 0.44 -0.35 3.68", "In -1.04 1.11 -3.79", "In -3.99 1.16 -0.84", "In -1.04 4.05 -0.83", "P -2.51 2.61 -2.33"]}, "notes_on_the_results": {"doubts": ["The search reached its limit of time before it had tried every likely hop, so a lower path is likelier than usual."]}, "warnings_in_any_run_including_those_set_aside": {"cutoff_below_recommended": "The cutoff of 420 eV is below the recommended 500 eV.", "changed_orbitals": "An atom's p, d or f electrons moved to other orbitals or atoms between two SCF runs.", "neb_electronic_states": "The barrier may be based on energies from two different electronic states.", "neb_end_point": "The first end point is at least 0.006 eV higher than another geometry on the same side of the energy maximum, so the barrier from this end point is underestimated.", "lost_moment": "An atom or the cell lost its initial magnetic moment.", "barrier_in_doubt": "The path is highest at an end point, so it has no barrier, to the accuracy of force_tolerance."}, "run_times": ["a first look at one charge, with several r²SCAN relaxations side by side, in our DFT code (65 atoms): 2,769 s on 16 vCPUs (AMD EPYC).", "a stretch of the search, which is many r²SCAN relaxations and elastic bands, in our DFT code, 21 runs (65 atoms): 2,235 to 7,769 s each on 16 vCPUs (AMD EPYC).", "r²SCAN single point, in our DFT code, 6 runs (65 atoms): 61 to 124 s each on 16 vCPUs (AMD EPYC).", "a stretch of the search, which is many r²SCAN relaxations and elastic bands, in our DFT code, 5 runs (217 atoms): 1,047 to 20,085 s each on 32 vCPUs (AMD EPYC, Intel Xeon).", "r²SCAN single point, at the higher cutoff and on the finer mesh, in our DFT code, 6 runs (217 atoms): 499 to 1,213 s each on 32 vCPUs (AMD EPYC).", "relaxations in r²SCAN and then in HSE06, in our DFT code, 4 runs (65 atoms): 606 to 1,061 s each on 16 vCPUs (AMD EPYC).", "elastic bands in r²SCAN and then in HSE06, with their ends' relaxations, in our DFT code, 4 runs (65 atoms): 1,562 to 5,046 s each on 32 vCPUs (AMD EPYC, Intel Xeon).", "HSE06 single point, in our DFT code, 2 runs (65 atoms): 745 to 761 s each on 16 vCPUs (AMD EPYC).", "relaxations in r²SCAN and then in HSE06, in our DFT code, 2 runs (65 atoms): 808 to 1,223 s each on 32 vCPUs (AMD EPYC)."]}